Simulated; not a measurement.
{"formula": "GdFe3(BO3)4", "space_group": "R32", "property": "the paramagnet's gap, local moment and mass enhancement, from its frontier d bands alone", "method": {"name": "DMFT on the frontier bands, starting from the crystal as relaxed in r²SCAN+U (U = 2.5 eV on Fe)", "program": "w2dynamics 1.1.5; Quantum ESPRESSO 7.5; our DFT code; TRIQS 4.0.2", "settings": {"bands": "r2scan", "kelvin": 600}, "run_in": "r²SCAN+DMFT on the frontier bands at 600 K", "in_general": "Dynamical mean-field theory, by quantum Monte Carlo without magnetic order, on only the r²SCAN d bands at the Fermi level, which must stand apart. U and J come from the constrained RPA, raised by 15% (PBEsol's by 30%) where only some d orbitals count. Only density–density terms are kept. Correlations between atoms, spin–orbit coupling and other bands, which may narrow a gap, are left out. Quantum ESPRESSO gives the bands, our DFT code U and J, w2dynamics the impurity's solution, and TRIQS the lattice sums. Our own scripts choose the bands, run the loop, fit the self-energy, and derive gaps, masses and γ."}, "values": {"paramagnet's_state_by_DMFT_on_the_frontier_bands_(insulator_semimetal_bad_metal_damped_metal_or_Fermi_liquid)": null, "paramagnet's_gap_by_DMFT_on_the_frontier_bands_in_eV": null, "gap_clear_of_the_other_bands_in_DMFT_on_the_frontier_bands": null, "mass_enhancement_by_DMFT_on_the_frontier_bands": null, "electronic_heat_capacity_coefficient_γ_by_DMFT_on_the_frontier_bands_per_formula_unit_in_mJ/(mol_K²)": null, "paramagnet's_lasting_local_moment_along_one_axis_by_DMFT_on_the_frontier_bands_in_μB": null, "instantaneous_local_moment_along_one_axis_by_DMFT_on_the_frontier_bands_in_μB": null}, "structure": {"cell": {"a": 9.578, "c": 7.6}, "sites": [["Gd", "3a", 0, 0, 0], ["Fe", "9d", 0.5488, 0, 0], ["B", "3b", 0, 0, 0.5], ["B", "9e", 0.4489, 0, 0.5], ["O", "9e", 0.5923, 0, 0.5], ["O", "9e", 0.8562, 0, 0.5], ["O", "18f", 0.0237, 0.2112, 0.1826]], "relaxed_in": "r²SCAN+U (U = 2.5 eV on Fe)", "starting_structure": "a measured one from the Crystallography Open Database"}, "notes_on_the_results": {"notes": ["DMFT of the paramagnet at 600 K, by w2dynamics and TRIQS on Fe's d bands alone, which in Quantum ESPRESSO's r²SCAN (with PBEsol's pseudopotentials) without spin are 2.87 eV wide and hold 5 electrons in five orbitals on each Fe. The constrained RPA, by our DFT code, gives U = 4.2 and J = 0.50 eV. They aren't raised where all five orbitals count, so a like crystal in which fewer count is treated as more strongly correlated. Our DFT code gives the width as 3.05 eV, but the results rest on Quantum ESPRESSO's. Without spin, r²SCAN split the d orbitals of the high-spin salts Li₆MnCl₈, MnPS₃ and CoCl₂ about twice as far as PBEsol did. With five electrons that lowers the cost of moving one, and can give a false low spin. The 4f electrons of Gd are held in the core, with Tb standing in for Gd.", "The loop did not settle: the Monte Carlo's chains were in different spin states of Fe. That happens close to a Mott transition or a change of spin state, and in a lightly doped Mott insulator. The state and numbers below are only those of its last iterations, and don't count as results.", "The paramagnet is an insulator, with a gap of 2.1 eV, where the bands have none. That counts these bands alone. In r²SCAN the nearest others lie 1.4 eV below the Fermi level and 5.0 eV above it, which is outside the gap if it opens evenly about that level.", "The number of electrons on each Fe fluctuates by ±0.14. Electrons in each orbital, lowest level first (x lies along a, and z at right angles to a and b): t₂g 1.74; t₂g 1.46; t₂g (dz²) 1.79; eg 0.00; eg 0.00. The bands have 1.71, 1.64, 1.61, 0.02 and 0.02.", "Its moment is 1.01 μB at any instant, as a root mean square along one axis, and 1.00 μB of that lasts rather than being screened. The ground state has 4.0 μB, so its atoms were probably relaxed for another spin state than this one. The states peak at roughly −1.8, +1.3 and +3.1 eV from the middle of the gap. The gap is found from a self-energy that is continued from imaginary frequencies, so gaps that differ by under about 0.4 eV may differ only by noise."]}, "run_times": {"this_calculation": ["Quantum ESPRESSO, r²SCAN ground state and orbital-projected bands (20 atoms): 6.2 min on 16 vCPUs (Intel Xeon)."]}}